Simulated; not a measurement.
{"formula": "LaCuGa3", "space_group": "I4mm", "property": "Bader charges", "method": {"name": "r²SCAN, with Bader's analysis of the density", "program": "our DFT code", "known_error": "In our tests on over 100 crystals, our DFT code's and VASP's mean charges of an element differed by 0.01 e in the median, and by about 0.3 e at most, in perchlorates, where our DFT code's match a calculation with all the electrons."}, "notes": ["Sites are numbered by element in the order of the structure's list, and are given only where an element's atoms differ by 0.05 e or more.", "A Bader charge is not an oxidation state: in a salt it's usually smaller, and in an alloy it also counts how the atoms share the space.", "Our own script averages the atoms' charges, and gives any maximum of the density on a bond between two like atoms of a non-metal or metalloid to those atoms.", "Electrons between the atoms, as in an electride, count as an atom's unless the density has a maximum there."], "caution": "The crystal's structure or ground state is in some doubt; see the notes after the results.", "values": {"mean_charges_e": {"La": 1.47, "Cu": -0.58, "Ga": -0.3}, "charges_of_unlike_sites_e": {"Ga1": -0.48, "Ga2": -0.21}, "mean_basin_volumes_Å3": {"La": 22.3, "Cu": 16.6, "Ga": 18.8}}, "structure": {"cell": {"a": 4.267, "c": 10.468}, "sites": [["La", "2a", 0, 0, 0], ["Cu", "2a", 0, 0, 0.3652], ["Ga", "2a", 0, 0, 0.5965], ["Ga", "4b", 0, 0.5, 0.2494]], "relaxed_in": "r²SCAN", "starting_structure": "a measured one from the Crystallography Open Database"}, "ground_state": {"method": "r²SCAN", "program": "our DFT code", "energy_above_hull_meV_per_atom": 0, "magnetic_order": "none"}, "notes_on_the_results": {"notes": ["The remaining notes are on the crystal's structure and ground state.", "Learned potentials relaxed some other structures of this formula and put them higher, and DFT didn't calculate them, so one may still be lower."]}, "run_times": {"this_property": ["Our DFT code, r²SCAN single point with Bader charges (5 atoms, 972 k-points): 10 s on 4 vCPUs (AMD EPYC)."]}}